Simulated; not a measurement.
{"formula": "Ta2NbMn9", "space_group": "P1", "property": "electric field gradients and quadrupole couplings", "method": {"name": "r²SCAN", "program": "dft", "known_error": "In our tests on 74 crystals, none a known magnet or with a U, 83 quadrupole couplings lay typically 10% from the measured ones, but small ones can be far off, and in four salts with nearly degenerate d orbitals Fe's Mössbauer splittings were mostly 1.6 to 3 times too large."}, "notes": ["The gradients are for atoms at rest. Vzz is the tensor's principal value of largest size. A coupling is the size of eQVzz/h, for the isotope's tabulated quadrupole moment Q (Stone, IAEA, INDC(NDS)-0833, 2021). A site's number counts its element's sites in the structure's order.", "Spin–orbit coupling is left out, which can move the gradients at and beside Ta. In our tests it moved some heavy elements' by next to nothing, and Bi's in Bi₂Se₃ by over half.", "The gradients are those of the magnetic state, whose order, uneven filling of the orbitals or slight distortion can give a site a gradient or an asymmetry that the structure's symmetry forbids. Where it makes a site's atoms differ, the largest is given. An NQR line leaves out the hyperfine field of that order, which would split it.", "The remaining notes are on the crystal's structure and ground state.", "A non-collinear magnetic order, of which none was calculated, may be lower.", "r²SCAN can give a metal moments that are too large, or that the real one lacks, and can choose the wrong order.", "r²SCAN's large moments on Mn made several metals' volumes over 5% too large in our tests."], "caution": "Some of these results are doubtful; see the notes after them.", "values": {"sites": {"Ta1": {"Vzz_1e21_V_per_m2": 6.11, "asymmetry": 0.82, "isotope": "181Ta", "quadrupole_coupling_size_MHz": 468, "highest_NQR_line_MHz": 93.1}, "Ta2": {"Vzz_1e21_V_per_m2": 3.43, "asymmetry": 0.48, "isotope": "181Ta", "quadrupole_coupling_size_MHz": 263, "highest_NQR_line_MHz": 55.0}, "Nb": {"Vzz_1e21_V_per_m2": -3.98, "asymmetry": 0.45, "Vzz_axis": "towards a neighbouring Mn", "isotope": "93Nb", "quadrupole_coupling_size_MHz": 30.8, "highest_NQR_line_MHz": 5.05}, "Mn1": {"Vzz_1e21_V_per_m2": -0.9, "asymmetry": 0.94, "isotope": "55Mn", "quadrupole_coupling_size_MHz": 7.22, "highest_NQR_line_MHz": 1.93}, "Mn2": {"Vzz_1e21_V_per_m2": -3.08, "asymmetry": 0.61, "isotope": "55Mn", "quadrupole_coupling_size_MHz": 24.6, "highest_NQR_line_MHz": 6.92}, "Mn3": {"Vzz_1e21_V_per_m2": 1.8, "asymmetry": 0.68, "isotope": "55Mn", "quadrupole_coupling_size_MHz": 14.4, "highest_NQR_line_MHz": 4.01}, "Mn4": {"Vzz_1e21_V_per_m2": -2.97, "asymmetry": 0.57, "isotope": "55Mn", "quadrupole_coupling_size_MHz": 23.7, "highest_NQR_line_MHz": 6.73}, "Mn5": {"Vzz_1e21_V_per_m2": 1.89, "asymmetry": 0.99, "isotope": "55Mn", "quadrupole_coupling_size_MHz": 15.1, "highest_NQR_line_MHz": 4.0}, "Mn6": {"Vzz_1e21_V_per_m2": -0.74, "asymmetry": 0.72, "isotope": "55Mn", "quadrupole_coupling_size_MHz": 5.92, "highest_NQR_line_MHz": 1.64}, "Mn7": {"Vzz_1e21_V_per_m2": -3.43, "asymmetry": 0.14, "isotope": "55Mn", "quadrupole_coupling_size_MHz": 27.4, "highest_NQR_line_MHz": 8.19}, "Mn8": {"Vzz_1e21_V_per_m2": 1.13, "asymmetry": 0.24, "isotope": "55Mn", "quadrupole_coupling_size_MHz": 8.99, "highest_NQR_line_MHz": 2.67}, "Mn9": {"Vzz_1e21_V_per_m2": -3.32, "asymmetry": 0.2, "isotope": "55Mn", "quadrupole_coupling_size_MHz": 26.5, "highest_NQR_line_MHz": 7.89}}}, "structure": {"cell": {"a": 4.915, "b": 4.927, "c": 8.031, "alpha": 90.08, "beta": 90.26, "gamma": 119.76}, "sites": [["Ta", "1a", 0, 0, 0], ["Ta", "1a", 0.3318, 0.6674, 0.1328], ["Nb", "1a", 0.3385, 0.6644, 0.5013], ["Mn", "1a", 0.0015, 0.0044, 0.6266], ["Mn", "1a", 0.3367, 0.182, 0.3108], ["Mn", "1a", 0.4734, 0.5274, 0.8128], ["Mn", "1a", 0.4845, 0.0113, 0.8169], ["Mn", "1a", 0.6618, 0.3263, 0.5645], ["Mn", "1a", 0.6621, 0.3389, 0.0637], ["Mn", "1a", 0.842, 0.1815, 0.3096], ["Mn", "1a", 0.8548, 0.7044, 0.3159], ["Mn", "1a", 0.988, 0.5169, 0.8154]], "relaxed_in": "r²SCAN", "starting_structure": "a calculated one, made by putting other elements into a structure from the Materials Project or the Crystallography Open Database and relaxing it with the learned potential PET-OMat"}, "ground_state": {"method": "r²SCAN", "program": "dft", "energy_above_hull_meV_per_atom": 46, "magnetic_order": "ferrimagnetic", "kind_of_order_is_decided_in_this_method": false}, "notes_on_the_results": {"notes": ["By Löwdin's projections, Nb's d orbitals hold 4.57 electrons, and dxy + dx²−y² − (dxz + dyz)/2 − dz² is −0.09, with z along the axis of Vzz. These counts move charge from anions to cations, so they compare only between sites with like neighbours, and to about 0.03 electron. A positive imbalance makes Vzz more positive, but uneven p orbitals, which aren't counted, often outweigh it.", "At Ta1, Ta2, Mn1, Mn2, Mn3, Mn4, Mn5, Mn6, Mn7, Mn8 and Mn9, a coarser mesh of k-points may change the gradient by up to a quarter, or by 0.04 × 10²¹ V/m² where it is small.", "Where the asymmetry is near 1, Vzz's sign and axis say little.", "The remaining notes are on the crystal's structure and ground state.", "The crystal's relaxation began in space group P3m1 with 12 atoms in the primitive cell, and didn't keep that symmetry.", "The magnetic order is undecided, since the lowest states are too close to rank with confidence."]}, "run_times": {"this_property": ["r²SCAN single point with electric field gradients, 2 runs (12 atoms, spin-polarised): 4.2 min (540 k-points) and 6.4 min (1,144 k-points) on 16 vCPUs (AMD EPYC).", "r²SCAN single point (12 atoms, 540 k-points, spin-polarised): 3.4 min on 16 vCPUs (AMD EPYC).", "Together these used 3.8 vCPU-hours."]}}